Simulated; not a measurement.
{"formula": "BaB6", "space_group": "Pm-3m", "property": "relaxed structure and ground state", "method": {"name": "MS2", "program": "VASP 6.6.1", "in_general": "The crystal is relaxed with density functional theory in VASP, a plane-wave PAW code, using MS2, a meta-GGA functional, with spin. DFT starts from a learned potential's guess (PET-MAD or PET-OMat) where that lies near the starting structure, and from the starting structure too where the guess goes far. A few collinear magnetic orders are tried wherever a moment survives, and the relaxation keeps the starting symmetry unless such an order lowers it. All this is at 0 K, for perfectly ordered crystals, without zero-point energy, spin–orbit coupling, a Hubbard U or long-range dispersion forces. VASP gives the energies, forces and stresses, and our own optimiser moves the atoms and the cell, with the stress corrected for the finite cutoff. In our tests, runs on one structure settled in states up to 0.17 eV per atom apart, and volumes were up to 8% too small."}, "structure": {"cell": {"a": 4.245}, "sites": [["Ba", "1a", 0, 0, 0], ["B", "6f", 0.2048, 0.5, 0.5]], "relaxed_in": "MS2", "starting_structure": "a measured one from the Crystallography Open Database", "before_relaxation": {"space_group": "Pm-3m", "cell": {"a": 4.268}, "sites": [["Ba", "1a", 0, 0, 0], ["B", "6f", 0.207, 0.5, 0.5]]}}, "values": {"volume_Å3_per_atom": 10.93, "density_g_per_cm3": 4.39, "formation_energy_eV_per_atom": -0.459, "band_gap_eV": 0.0, "magnetic_order": "none"}, "measured": ["Measured at an unlisted temperature: a = 4.268 Å (Comptes Rendus Hebdomadaires des Seances de l'Academie des Sciences 234, 2621, 1952; COD 1009052). The relaxed volume is 1.6% smaller. In the measured cell, the relaxed fractional coordinates put every atom within 0.01 Å of its measured place."], "notes_on_the_results": {"notes": ["Relaxed BaB₆: space group Pm-3m, 7 atoms in the primitive cell, 10.93 Å³ per atom, 4.39 g/cm³", "Neighbours: Ba has 24 B at 3.13 Å. B has 5 B (1 at 1.74 and 4 at 1.77 Å) and 4 Ba at 3.13 Å.", "Formation energy: −0.459 eV per atom, from bcc Ba (space group Im-3m) and α-rhombohedral B (space group R-3m).", "Magnetism: no moments survive from a start with parallel spins.", "Band gap (MS2): none, or under 0.05 eV, as the valence and conduction bands touch or nearly do. The density of states at the Fermi level, averaged over about 0.1 eV, is under 0.02 per eV per atom."]}, "run_times": {"this_calculation": ["VASP, MS2 single point, 2 runs (7 atoms): 29 s (686 k-points) and 35 s (54 k-points, spin-polarised, light settings) on 4 vCPUs (AMD EPYC).", "The learned potential PET-OMat, finite-difference Hessian to precondition DFT's relaxation, 2 runs (7 atoms): 9 to 10 s each on 4 vCPUs.", "VASP, MS2 relaxation, 2 runs (7 atoms, 3 steps): 46 s (128 k-points) and 54 s (256 k-points) on 4 vCPUs (AMD EPYC).", "VASP, MS2 single point with band energies (7 atoms, 686 k-points, bands at 295 k-points): 3.3 min on 4 vCPUs (AMD EPYC).", "Together these used 25 vCPU-minutes."]}}